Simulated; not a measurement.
{"formula": "La4Al6O15", "space_group": "C2/c", "property": "lattice thermal conductivity", "of": {"temperature_K": 300}, "method": {"name": "the phonons' Boltzmann equation by relaxation times, with three-phonon and isotope scattering, and wave-like tunnelling between branches, on forces from r²SCAN", "program": "The DFT code and phono3py 4.13, with our own scripts for the force constants", "known_error": "In our tests near 300 K, some in PBEsol, crystals that were too anharmonic for this method or had imaginary modes came out at 0.3 to 4 times the measured value."}, "notes": ["The crystal is taken as perfectly ordered, and any mixing of its elements on one kind of site, as in a solid solution, would usually lower the conductivity, and greatly if their masses differ widely.", "An element's sites are numbered in the order in which the structure lists them.", "Wavevectors q are in the reciprocal axes of the conventional cell.", "The remaining notes are on the crystal's structure and ground state.", "The gap in r²SCAN is typically 20 to 30% too narrow, by our tests."], "caution": "Some of these results are doubtful; see the notes after them.", "structure": {"cell": {"a": 12.887, "b": 4.997, "c": 21.026, "beta": 93.5}, "sites": [["La", "8f", 0.1361, 0.2055, 0.3004], ["La", "8f", 0.145, 0.2229, 0.1024], ["Al", "8f", 0.0789, 0.2605, 0.6948], ["Al", "8f", 0.0842, 0.2904, 0.9143], ["Al", "8f", 0.1626, 0.1845, 0.4748], ["O", "4e", 0, 0.8867, 0.25], ["O", "8f", 0.0313, 0.1569, 0.6192], ["O", "8f", 0.0726, 0.3926, 0.1977], ["O", "8f", 0.0792, 0.3591, 0.4206], ["O", "8f", 0.1182, 0.1405, 0.988], ["O", "8f", 0.1791, 0.203, 0.8614], ["O", "8f", 0.1989, 0.1042, 0.7071], ["O", "8f", 0.2065, 0.3126, 0.551]], "relaxed_in": "r²SCAN", "starting_structure": "a calculated one from the Alexandria database"}, "values": {"conductivity_W_per_m_K": null}, "ground_state": {"method": "r²SCAN", "program": "dft", "energy_above_hull_meV_per_atom": 113, "magnetic_order": "none"}, "notes_on_the_results": {"notes": ["The conductivity isn't settled, since the fitted force constants give imaginary phonons, among them one of 6i cm⁻¹ at q = (1/2, 1/2, 1/2) (in the Brillouin zone of C2/c), with 48% of its kinetic energy on La (25% on La1 and 23% on La2), 39% on O and 12% on Al, which may be the fit's error or a real instability.", "With the imaginary modes simply left out, phono3py gives 1.3 W/(m K) at 300 K, as a mean over directions, with principal values from 1.1 to 1.5. That is by relaxation times and tunnelling, and without four-phonon scattering. It may be far off, and counts as no value. In our test in DFT, five real crystals with modes of up to 110i cm⁻¹ came out at 0.3 to 1.9 times their measured conductivities.", "Its harmonic spectrum, by frozen waves, leaves it unsettled whether any mode is imaginary. The lowest came out at 5i cm⁻¹ at q = (1/2, 1/2, 1/2)."]}, "run_times": {"this_property": ["Drawing of randomly displaced supercells: 12 s on 4 vCPUs (AMD EPYC).", "r²SCAN single point, 27 runs: from 54 s (150 atoms, 2 k-points) to 13 min (250 atoms, 2 k-points) on 4 vCPUs, summing to 86 min.", "r²SCAN single point, 5 runs: from 3 s (150 atoms, 3 k-points) to 4 s (250 atoms, 3 k-points) on one H100 GPU, summing to 19 s.", "r²SCAN single point, 42 runs: from 12 s (150 atoms, 3 k-points) to 90 s (250 atoms, 2 k-points) on 16 vCPUs, summing to 23 min.", "r²SCAN DFPT permittivity and Born charges with their ground state (50 atoms, 15 k-points, further k-points of its own for the field's response): 59 s on 16 vCPUs (AMD EPYC).", "phono3py, harmonic phonons, after a fit of force constants to given forces (50 atoms, 90 q-points): 17 min on 16 vCPUs (AMD EPYC).", "phono3py, phonon Boltzmann transport by relaxation times with three-phonon scattering, after a fit of force constants to given forces (50 atoms, 90 q-points): 24 min on 16 vCPUs (AMD EPYC).", "Together these used 23 vCPU-hours and 19 s of an H100."]}}